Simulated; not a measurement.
{"material": "amorphous SiO₂/largely crystalline HfO₂ with an oxide layer of 50% Ce and 50% Sr", "family": "dipole layers between amorphous silica and largely crystalline hafnia", "design": {"dopant": "Sr", "codopant": "Ce", "share": 50}, "added_cations_1e14_per_cm2": {"Ce": 3.63, "Sr": 3.63}, "method": "Learned potentials made this structure. NEP89 quenched the two films, and PET-MAD relaxed them, and then, with every mass set to 25 u, melted the middle of the stack at 5000 K, held it at 3200 K for 4.5 ps, cooled it to 1400 K in 9 ps and then to 100 K, and relaxed it. r²SCAN at 500 eV (PAW, Γ point, dipole correction) then relaxed it for up to 12 steps, towards 0.12 eV/Å. Atoms tagged 0 stayed where the potentials put them, and those tagged 2 moved as one body. The undoped stacks' and crystalline oxides' values were calculated beforehand in the DFT code, with the same PAW files. A threshold shift is the vacuum step of a blank, which is the same stack with a layer of HfO₂, less this stack's.", "check_against_measurements": "This method missed its check: for six elements, differences between mean shifts were 0.32 V off, where 0.25 was allowed and predicting no change gives 0.44. That supports a large change's direction, and not its size. The other quantities are unchecked. No measured shift was compared for Ce. Measured with Sr alone, in other stacks: the most negative of five caps of unknown dose (Kirsch et al., Applied Physics Letters, 2008), whose shifts were 0.25 to 0.6 V in size (Sivasubramani et al., VLSI Symposium 2007).", "limits": "There is no silicon channel, gate metal or fixed charge, and the layer was put at the interface by hand. The potentials have no explicit long-range electrostatics. PET-MAD's energies favour large dipoles more than r²SCAN's do, so it probably exaggerates differences between layers. The slab's free faces can set its gap. The melt's height is fixed by an assumed volume for each oxide, which the added thickness mostly repeats.", "note": "This is one small glass. Its step scatters from glass to glass by 0.6 to 1.2 V, depending on the layer, so only the mean of many is a prediction. A state's shares are as the DFT code divides it among the atoms, and another division would give other shares.", "zero_of_the_shifts": "The blank only adds HfO₂ to HfO₂, which should shift nothing, yet its vacuum step lies 0.26 ± 0.05 V from that of the stack with no layer, for an unknown cause. So the zero of these shifts is unsure by about that much, and those from the blank were mostly more negative than the measured ones.", "threshold_shift_of_all_cells_V": {"mean": -0.709, "standard_error": 0.071, "cells": 123, "mean_from_the_stack_with_no_layer": -0.44}, "r2SCAN": {"vacuum_step_hafnia_less_silica_eV": -0.149, "slab_gap_eV": 1.749, "highest_filled_state_shares": {"O": 0.95, "Si": 0.0, "Hf": 0.04, "Sr": 0.0, "Ce": 0.0}, "lowest_empty_state_shares": {"O": 0.05, "Si": 0.0, "Hf": 0.0, "Sr": 0.0, "Ce": 0.95}, "threshold_shift_V": -1.527, "largest_force_left_eV_per_angstrom": 0.248, "dopants": {"Ce": {"effective_coordination_number": 5.15, "oxygen_bond_angstrom": 2.221, "share_of_its_oxygens_on_Si": 0.35, "share_of_its_oxygens_on_Hf": 0.6}, "Sr": {"effective_coordination_number": 5.15, "oxygen_bond_angstrom": 2.561, "share_of_its_oxygens_on_Si": 0.57, "share_of_its_oxygens_on_Hf": 0.43}}, "Si_O_Si_bridges": 43, "oxygens_on_one_Si": 10, "O_O_bonds": 0}, "structure_from_the_learned_potentials": {"cell_angstrom": [10.5, 10.5, 29.0], "elements": "O O O O Si O O Si Si Si O O Si O O O O Si Si O O O O O Si Si O Si O O O O O Si Si Si O Si Si Si Si O O O O O O Si O O O O O O O O O O Si Si Si O O Si O O Si O O O Si O O O Hf O O Hf O O O Hf O O Hf O Hf Hf O O O O Hf Hf Hf O O O Hf Hf O O O O O O O Hf Hf Hf Hf O O Hf Hf O O O O Hf O O Hf Hf O Hf O Hf O O O Hf O O O O O O Hf O O O O O Sr O O O O Sr O Ce O O O O Ce Sr O Sr Ce O O Ce", "tags": "01001011111001110110111010011010100000000111001001101010000100000110111021211212122221222112111221122222221111111222111112112112121212122222121111111111111111111111", "positions_angstrom": [[6.782, 2.084, 7.487], [7.16, 7.646, 10.83], [2.41, 1.189, 8.284], [6.141, 0.869, 5.247], [10.027, 8.635, 12.113], [6.708, 7.78, 6.516], [5.129, 5.763, 12.544], [10.486, 1.993, 10.946], [10.089, 4.934, 9.739], [4.349, 8.553, 13.394], [8.484, 8.74, 12.801], [4.824, 8.987, 5.368], [7.979, 6.825, 6.934], [3.588, 9.922, 13.679], [4.552, 6.224, 9.956], [9.66, 8.216, 10.552], [10.348, 5.186, 8.169], [2.486, 0.46, 9.715], [8.474, 7.301, 9.893], [9.706, 1.882, 7.89], [1.499, 1.398, 10.618], [6.054, 8.429, 13.458], [8.635, 5.659, 10.1], [5.014, 4.557, 7.684], [5.364, 0.687, 11.101], [10.426, 5.354, 6.554], [1.465, 5.712, 6.102], [1.065, 5.978, 12.204], [2.087, 9.426, 9.362], [2.702, 5.34, 8.38], [10.093, 3.385, 10.182], [10.083, 3.88, 5.997], [0.612, 4.915, 13.296], [9.359, 0.531, 8.724], [7.016, 2.098, 5.874], [4.957, 0.007, 5.975], [5.346, 5.989, 5.426], [6.513, 0.741, 8.344], [1.21, 9.049, 8.008], [5.143, 7.518, 6.035], [9.977, 2.309, 6.343], [4.146, 8.104, 11.815], [0.627, 5.712, 10.665], [2.662, 6.015, 12.046], [9.336, 6.486, 6.058], [7.905, 10.429, 8.363], [3.824, 0.413, 10.645], [2.366, 6.455, 7.252], [0.948, 1.643, 6.008], [6.348, 9.982, 11.458], [6.098, 1.332, 9.802], [7.331, 5.355, 7.123], [10.496, 2.149, 12.519], [8.602, 1.874, 5.534], [4.268, 3.698, 10.029], [1.222, 7.476, 7.798], [6.362, 3.542, 5.474], [3.753, 7.246, 6.898], [2.174, 0.802, 6.688], [4.12, 6.504, 11.521], [5.979, 4.816, 6.404], [10.334, 9.829, 8.283], [5.356, 10.391, 7.573], [4.13, 4.898, 9.0], [1.809, 9.721, 6.66], [0.394, 7.395, 12.712], [6.076, 2.028, 13.907], [3.577, 0.885, 5.868], [9.448, 0.912, 10.287], [7.515, 1.373, 13.717], [6.978, 8.661, 12.127], [8.545, 7.534, 8.253], [7.723, 5.497, 21.926], [4.145, 1.7, 18.151], [2.471, 6.616, 22.223], [2.45, 6.857, 20.053], [9.462, 1.6, 20.089], [9.473, 1.365, 22.224], [7.875, 9.521, 17.886], [7.721, 8.024, 21.734], [7.756, 4.378, 17.997], [4.221, 4.033, 23.323], [4.213, 2.776, 21.74], [5.972, 7.989, 23.686], [2.471, 1.368, 22.224], [4.582, 4.106, 17.022], [5.973, 6.615, 22.218], [4.221, 9.282, 23.321], [2.474, 5.182, 23.753], [5.261, 1.696, 12.391], [9.483, 9.403, 19.874], [0.718, 8.023, 21.737], [7.75, 8.171, 19.592], [3.838, 2.3, 16.154], [4.256, 2.988, 19.699], [5.975, 5.181, 23.746], [0.72, 2.774, 21.742], [0.679, 4.336, 17.885], [2.413, 0.339, 18.398], [5.972, 1.365, 22.223], [9.472, 2.738, 23.694], [2.469, 7.99, 23.692], [5.972, 10.429, 23.749], [2.473, 10.431, 23.75], [4.221, 0.25, 21.931], [7.721, 2.773, 21.739], [2.92, 3.313, 14.742], [9.453, 5.572, 18.243], [7.731, 3.025, 19.552], [0.733, 3.027, 19.579], [4.215, 8.151, 19.584], [4.194, 6.67, 18.15], [10.312, 2.434, 15.337], [0.721, 9.278, 23.321], [7.722, 9.278, 23.32], [9.472, 10.428, 23.751], [7.75, 6.902, 18.001], [5.848, 4.155, 19.574], [6.026, 6.843, 19.988], [9.53, 0.323, 18.447], [9.442, 6.85, 20.026], [7.722, 0.248, 21.932], [2.352, 5.71, 18.15], [6.037, 5.58, 18.014], [9.471, 7.986, 23.689], [0.75, 8.26, 19.634], [2.609, 4.138, 19.48], [7.723, 4.031, 23.319], [5.995, 1.645, 20.067], [9.471, 5.18, 23.748], [7.86, 1.6, 18.093], [0.722, 4.03, 23.326], [2.487, 9.366, 19.87], [5.971, 2.741, 23.691], [6.007, 9.338, 19.781], [0.722, 0.247, 21.931], [0.724, 5.495, 21.932], [2.47, 2.74, 23.696], [9.474, 6.614, 22.219], [4.213, 8.025, 21.737], [2.46, 1.631, 20.096], [4.221, 5.499, 21.932], [0.681, 1.603, 18.203], [5.923, 3.62, 13.929], [1.907, 8.915, 15.517], [9.609, 5.745, 16.166], [9.501, 4.12, 19.789], [5.329, 1.389, 15.219], [4.138, 9.536, 17.988], [8.127, 7.686, 15.66], [0.26, 9.973, 12.552], [6.037, 0.252, 18.196], [6.061, 6.135, 16.004], [0.757, 9.612, 18.002], [2.346, 5.701, 16.119], [3.79, 7.479, 14.474], [4.49, 5.364, 14.871], [6.198, 4.048, 11.358], [9.825, 9.723, 15.403], [2.566, 1.462, 12.947], [0.618, 4.357, 15.399], [2.572, 0.747, 16.336], [0.724, 6.924, 18.123], [9.57, 0.801, 14.164]]}, "structure_after_r2SCAN": {"cell_angstrom": [10.5, 10.5, 29.0], "elements": "O O O O Si O O Si Si Si O O Si O O O O Si Si O O O O O Si Si O Si O O O O O Si Si Si O Si Si Si Si O O O O O O Si O O O O O O O O O O Si Si Si O O Si O O Si O O O Si O O O Hf O O Hf O O O Hf O O Hf O Hf Hf O O O O Hf Hf Hf O O O Hf Hf O O O O O O O Hf Hf Hf Hf O O Hf Hf O O O O Hf O O Hf Hf O Hf O Hf O O O Hf O O O O O O Hf O O O O O Sr O O O O Sr O Ce O O O O Ce Sr O Sr Ce O O Ce", "tags": "01001011111001110110111010011010100000000111001001101010000100000110111021211212122221222112111221122222221111111222111112112112121212122222121111111111111111111111", "positions_angstrom": [[6.782, 2.084, 7.487], [7.314, 7.642, 10.813], [2.41, 1.189, 8.284], [6.141, 0.869, 5.247], [10.213, 8.566, 12.052], [6.708, 7.78, 6.516], [5.231, 5.591, 12.386], [10.531, 1.981, 10.934], [10.174, 4.922, 9.731], [4.655, 8.428, 13.331], [8.681, 8.813, 12.703], [4.824, 8.987, 5.368], [7.979, 6.825, 6.934], [3.861, 9.767, 13.553], [4.677, 6.232, 9.825], [9.828, 8.184, 10.492], [10.348, 5.186, 8.169], [2.506, 0.426, 9.693], [8.601, 7.284, 9.875], [9.706, 1.882, 7.89], [1.526, 1.349, 10.604], [6.349, 8.366, 13.461], [8.745, 5.655, 10.126], [5.014, 4.557, 7.684], [5.374, 0.581, 11.071], [10.426, 5.354, 6.554], [1.465, 5.712, 6.102], [1.245, 5.944, 12.034], [2.096, 9.397, 9.349], [2.702, 5.34, 8.38], [10.178, 3.384, 10.189], [10.083, 3.88, 5.997], [0.937, 4.709, 12.962], [9.359, 0.531, 8.724], [7.016, 2.098, 5.874], [4.957, 0.007, 5.975], [5.346, 5.989, 5.426], [6.513, 0.741, 8.344], [1.21, 9.049, 8.008], [5.143, 7.518, 6.035], [9.977, 2.309, 6.343], [4.578, 8.051, 11.724], [0.788, 5.748, 10.502], [2.801, 6.255, 11.878], [9.336, 6.486, 6.058], [7.905, 10.429, 8.363], [3.853, 0.287, 10.589], [2.366, 6.455, 7.252], [0.948, 1.643, 6.008], [6.476, 9.969, 11.409], [6.076, 1.316, 9.794], [7.331, 5.355, 7.123], [10.486, 2.055, 12.505], [8.602, 1.874, 5.534], [4.217, 3.707, 10.032], [1.222, 7.476, 7.798], [6.362, 3.542, 5.474], [3.753, 7.246, 6.898], [2.174, 0.802, 6.688], [4.327, 6.485, 11.401], [5.979, 4.816, 6.404], [10.334, 9.829, 8.283], [5.356, 10.391, 7.573], [4.13, 4.898, 9.0], [1.809, 9.721, 6.66], [0.432, 7.24, 12.684], [6.176, 1.881, 13.735], [3.577, 0.885, 5.868], [9.461, 0.915, 10.286], [7.61, 1.298, 13.359], [7.154, 8.673, 12.073], [8.545, 7.534, 8.253], [7.971, 4.937, 21.43], [4.369, 1.13, 17.729], [2.719, 6.056, 21.726], [2.715, 6.308, 19.565], [9.678, 1.066, 19.564], [9.721, 0.805, 21.728], [7.946, 8.906, 17.363], [7.968, 7.463, 21.238], [7.98, 3.827, 17.569], [4.469, 3.473, 22.826], [4.461, 2.216, 21.243], [6.219, 7.429, 23.189], [2.718, 0.808, 21.728], [4.358, 3.653, 16.996], [6.221, 6.055, 21.721], [4.468, 8.722, 22.824], [2.722, 4.622, 23.256], [5.223, 1.585, 12.33], [9.727, 8.854, 19.202], [0.966, 7.463, 21.24], [7.984, 7.692, 19.133], [3.913, 1.896, 15.87], [4.46, 2.5, 19.211], [6.222, 4.621, 23.25], [0.967, 2.214, 21.245], [0.973, 3.763, 17.391], [2.656, -0.217, 17.984], [6.22, 0.805, 21.726], [9.72, 2.178, 23.198], [2.717, 7.43, 23.196], [6.219, 9.869, 23.253], [2.72, 9.871, 23.254], [4.469, -0.31, 21.434], [7.969, 2.213, 21.242], [3.033, 2.974, 14.464], [9.706, 5.035, 17.848], [8.013, 2.405, 19.068], [0.934, 2.429, 19.119], [4.439, 7.667, 19.114], [4.451, 6.196, 17.694], [10.472, 2.041, 15.191], [0.969, 8.718, 22.825], [7.97, 8.718, 22.823], [9.72, 9.868, 23.255], [8.008, 6.338, 17.623], [6.105, 3.606, 19.192], [6.268, 6.294, 19.523], [9.782, -0.28, 17.687], [9.69, 6.321, 19.568], [7.97, -0.312, 21.436], [2.676, 5.116, 17.793], [6.31, 5.091, 17.781], [9.718, 7.426, 23.192], [0.985, 7.692, 19.14], [2.76, 3.603, 19.198], [7.971, 3.471, 22.823], [6.257, 1.094, 19.542], [9.718, 4.62, 23.252], [8.108, 1.027, 17.532], [0.97, 3.47, 22.829], [2.72, 8.831, 19.45], [6.218, 2.181, 23.194], [6.214, 8.801, 19.316], [0.97, -0.313, 21.435], [0.971, 4.935, 21.436], [2.718, 2.18, 23.2], [9.721, 6.054, 21.723], [4.461, 7.465, 21.24], [2.7, 1.079, 19.618], [4.468, 4.939, 21.435], [0.922, 0.991, 17.745], [6.024, 3.465, 13.794], [2.048, 8.448, 15.214], [9.793, 5.318, 15.751], [9.761, 3.585, 19.322], [5.568, 1.166, 15.065], [4.335, 9.011, 17.494], [8.178, 7.218, 15.391], [0.546, 9.816, 12.581], [6.249, -0.263, 17.697], [6.24, 5.596, 15.733], [1.124, 8.974, 17.468], [2.553, 5.401, 15.686], [4.092, 7.311, 14.339], [4.545, 5.113, 14.665], [6.251, 3.836, 11.246], [9.783, 9.691, 15.597], [2.469, 1.07, 12.946], [0.829, 4.027, 15.034], [2.722, 0.337, 15.88], [0.971, 6.3, 17.706], [9.568, 0.628, 14.076]]}, "run_times": ["melt and quench of 2 cells with the learned potential PET-MAD, 64 runs (164 atoms): 2,319 to 6,924 s each on 4 vCPUs (AMD EPYC, Intel Xeon).", "r²SCAN relaxation, 128 runs (164 atoms): 512 to 8,379 s each on 16 vCPUs (AMD EPYC, Intel Xeon).", "HSE06 single point, 4 runs (164 atoms): 915 to 1,430 s each on 16 vCPUs (Intel Xeon)."]}